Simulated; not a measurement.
{"series": "Exchange of hydroxide, oxide or water for H₂O₂, to give M(V) with 1 × peroxide, at a net charge of 0", "what_changes": "the element M", "about": "These values are gathered from the members' own records, and the series may have further members that aren't given here. A pair of members is compared in the methods that have both. The methods disagree on it if two put it in opposite orders, each by more than any stated margin, and it's otherwise too close to tell if one is within that margin. Signs are counted likewise. A percentage is null where the mean size is within the margin. Agreement between methods doesn't show that they're right.", "quantities": [{"quantity": "log₁₀ K of exchange, with 12 outer waters", "methods_and_checks": ["Single points in def2-TZVPD and SMD water, with any CCSD(T) in a local approximation (DLPNO) and near its basis limit, on B3LYP-D4's structures and vibrations of the lowest forms that a learned potential proposed, at 25 °C. Any CCSD(T) has ωB97M-V's outer waters. All methods share their arrangements, which scatter by about 6 kJ/mol a solute, so small differences between members may be chance. We found too few measured constants of this sort to check it. As a rough guide, this is the check of our binding constants. Against 553 binding constants that were measured, or follow from measured constants, ωB97M-V's values with 12 outer waters were 2.5 powers of ten off on average (50% of their mean size), with a mean error of +1.8.", {"for": ["Nb", "Ta"], "about": "The local approximation can err more for a metal's oxo ions than for other species. On seven such reactions it was within 0.04 eV of canonical CCSD(T) for four, and off by 1.0, 2.2 and 2.3 powers of ten for the rest, the last being for HMnO₄'s pKa with no outer waters, which it puts at −2.0 against the canonical −4.3 (about 50% off)."}], "members": [{"member": "V", "note": "[VO(OH)₃] + H₂O₂ ⇌ [VO(O₂)(OH)(H₂O)₂]. Its record lists a doubt.", "ωB97M-V": 4.5, "PBE0-D3(BJ)": 2.5, "r²SCAN-D4": 5.3}, {"member": "Nb", "note": "[NbO(OH)₃(H₂O)₂] + H₂O₂ ⇌ [NbO(O₂)(OH)(H₂O)₃] + H₂O.", "ωB97M-V": 7.1, "PBE0-D3(BJ)": 7.6, "r²SCAN-D4": 8.4}, {"member": "Ta", "note": "[TaO(OH)₃(H₂O)₂] + H₂O₂ ⇌ [Ta(O₂)(OH)₃(H₂O)₂] + H₂O.", "ωB97M-V": 3.2, "PBE0-D3(BJ)": 3.5, "r²SCAN-D4": 4.6, "CCSD(T)": 2.6}]}, {"quantity": "log₁₀ K of exchange, with no outer waters", "methods_and_checks": ["Single points in def2-TZVPD and SMD water, with any CCSD(T) in a local approximation (DLPNO) and near its basis limit, on B3LYP-D4's structures and vibrations of the lowest forms that a learned potential proposed, at 25 °C. Each species' form was chosen by ωB97M-V, allowing for outer waters, and so needn't be its lowest without them, or in another method. We found too few measured constants of this sort to check it. As a rough guide, this is the check of our binding constants. Against 553 binding constants that were measured, or follow from measured constants, ωB97M-V's values with no outer waters were 9.3 powers of ten off on average (185% of their mean size), with a mean error of +9.3.", "The local approximation can err more for a metal's oxo ions than for other species. On seven such reactions it was within 0.04 eV of canonical CCSD(T) for four, and off by 1.0, 2.2 and 2.3 powers of ten for the rest, the last being for HMnO₄'s pKa with no outer waters, which it puts at −2.0 against the canonical −4.3 (about 50% off)."], "members": [{"member": "V", "note": "[VO(OH)₃] + H₂O₂ + H₂O ⇌ [VO(O₂)(OH)(H₂O)₃]. Its record lists a doubt.", "ωB97M-V": -4.7, "PBE0-D3(BJ)": -6.3, "r²SCAN-D4": -1.8, "LC-ωPBE-D3(BJ)": -6.4}, {"member": "Nb", "note": "[NbO(OH)₃(H₂O)₂] + H₂O₂ ⇌ [NbO(O₂)(OH)(H₂O)₃] + H₂O.", "ωB97M-V": 2.8, "PBE0-D3(BJ)": 2.8, "r²SCAN-D4": 4.6, "LC-ωPBE-D3(BJ)": 2.5}, {"member": "Ta", "note": "[TaO(OH)₃(H₂O)₂] + H₂O₂ ⇌ [Ta(O₂)(OH)₃(H₂O)₂] + H₂O.", "ωB97M-V": 6.3, "PBE0-D3(BJ)": 6.2, "r²SCAN-D4": 8.1, "LC-ωPBE-D3(BJ)": 6.0, "CCSD(T)": 5.7}]}, {"quantity": "the product's shortest bond from the centre to that ligand, in Å", "methods_and_checks": ["B3LYP-D4 in C-PCM water, with no outer waters. Each species' form was chosen by ωB97M-V, allowing for outer waters, and so needn't be its lowest without them, or in another method."], "members": [{"member": "V", "note": "In [VO(O₂)(OH)(H₂O)₃].", "B3LYP-D4": 1.876}, {"member": "Nb", "note": "In [NbO(O₂)(OH)(H₂O)₃].", "B3LYP-D4": 1.999}, {"member": "Ta", "note": "In [Ta(O₂)(OH)₃(H₂O)₂].", "B3LYP-D4": 1.975}]}]}